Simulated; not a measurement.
{"formula": "Ca2PdZn2", "space_group": "C2/c", "property": "optical response and colour of a metal", "method": {"name": "r²SCAN", "program": "dft", "known_error": "In our tests on 21 metals, its reflectance near 633 nm missed the measured one by 4 percentage points in the median, but by 19 to 28 in copper, TiN and AuAl₂, and in an earlier test by 38 in VN."}, "notes": ["The spectrum is that of independent particles, without local fields or spin–orbit coupling. The free electrons' damping isn't calculated, but taken as 0.1 eV. The transitions between bands are smeared by 0.1 eV, and their lifetimes, which would smooth peaks and dips, are left out.", "A reflectance is a flat surface's at normal incidence, and the colour is that of its mirror reflection in daylight. They and ε are means over polarisations. The film is free-standing and has that mean ε, and the sunlight is AM1.5G. The sphere is far smaller than the wavelength, and a value for a range is a mean over photon energy.", "The lowest plasmon is taken as the first energy at which ε₁ rises through zero with an ε₂ under 2, or under 5 if that zero is sharp. The strongest peak of energy loss can lie far higher. Over 8 eV ε₁ often grazes zero, so the plasmon can be many eV wide, and another zero could have counted. Its energy hasn't been tested against measurement."], "values": {"unscreened_plasma_energy_of_free_electrons_eV": 3.58, "least_unscreened_plasma_energy_over_polarisations_eV": 3.26, "polarisation_of_plasmon_and_onset": "in the direction in which the crystal conducts best", "lowest_plasmon_eV": 10.82, "interband_onset_eV": null, "reflectance_percent": {"450 nm": 55, "550 nm": 67, "633 nm": 72, "650 nm": 73}, "permittivity_at_633_nm": {"ε1": -12, "ε2": 9.1}, "interband_ε2": {"0.5 eV": 125, "0.75 eV": 62, "1 eV": 39, "1.25 eV": 26, "1.5 eV": 17, "2 eV": 8.6, "3 eV": 5.6, "5 eV": 4.1}, "plasmonic_quality_−ε1/ε2_at_633_nm": 1.3, "colour_CIELAB": {"L*": 86, "a*": 0, "b*": 11, "C*": 11}, "sunlight_absorbed_by_an_opaque_piece_percent": 30, "daylight_through_a_10_nm_film_percent": 44, "width_of_hyperbolic_range_eV": 0.0, "absorption_of_a_small_sphere_in_water_um2_per_um3": {"400 to 700 nm": 34, "700 to 1350 nm": 4.5}, "mean_interband_ε2_from_800_to_2500_nm": 47}, "structure": {"cell": {"a": 9.861, "b": 5.776, "c": 7.936, "beta": 102.88}, "sites": [["Ca", "8f", 0.1521, 0.1156, 0.154], ["Pd", "4e", 0, 0.6422, 0.25], ["Zn", "8f", 0.123, 0.3795, 0.498]], "relaxed_in": "r²SCAN", "starting_structure": "a calculated one from the Alexandria database"}, "ground_state": {"method": "r²SCAN", "program": "dft", "energy_above_hull_meV_per_atom": 44, "magnetic_order": "none"}, "notes_on_the_results": {"notes": ["The free electrons' plasma energy is 3.58 eV (4.0 at 9° from c, 3.5 along b and 3.3 nearly perpendicular to the bc plane). The plasmon is given for light polarised in the direction in which the crystal conducts best. With the transitions between bands, the lowest plasmon lies at 10.82 eV, where that polarisation's ε₁ rises through zero and ε₂, with the free electrons' part, is 0.86.", "Up to 8 eV, the mean ε₂ of the transitions between bands has a local peak of 4.4 at 4.8 eV. For light polarised in the direction in which the crystal conducts best, the ε₂ of the transitions between bands is already over 1 at 0.3 eV, the lowest energy that is looked at, so no onset is given. A clear window, in which it stays under 1 just above the plasmon, is looked for only where the plasmon lies under 5 eV.", "At 633 nm, by axis, ε is −16 + 8.1i at 26° from c, −12 + 8.9i at 39° from a and −7.4 + 10i along b. Depending on the polarisation, the reflectance runs from 62 to 82%, a contrast of 20 points.", "Between 0.5 and 5 eV, a small sphere of it in water absorbs with its most prominent peak at 4.04 eV, where its cross-section for each volume is 90 μm² per μm³ and ε is −2.3 + 3.3i for the polarisation that absorbs most. The sphere's plasmon needs ε₁ near −3.5 and a small ε₂.", "From 4.30 eV to 4.90 eV, ε₁ is negative for one polarisation and positive for another. But to count as hyperbolic it has to be larger in size than ε₂ in both, and no such range is 0.05 eV wide. Within that stretch it comes nearest at 4.56 eV, where ε is −0.81 + 3.3i at 26° from c and 0.52 + 4.1i along b.", "The remaining notes are on the crystal's structure and ground state.", "Another structure of this formula, one from Alexandria in space group Immm, lies 21 meV per atom below the crystal."]}, "run_times": {"this_property": ["r²SCAN single point with independent-particle optics (10 atoms, 288 k-points, 156 bands, k·p interpolation between the k-points): 55 s on 16 vCPUs (Intel Xeon)."]}}